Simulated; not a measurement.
{"formula": "FeAu2InO6", "space_group": "C2/c", "property": "Bader charges", "method": {"name": "r²SCAN+U (U = 2.5 eV on Fe), with Bader's analysis of the density", "program": "our DFT code", "known_error": "In our tests on over 100 crystals, our DFT code's and VASP's mean charges of an element differed by 0.01 e in the median, and by about 0.3 e at most, in perchlorates, where our DFT code's match a calculation with all the electrons."}, "notes": ["Sites are numbered by element in the order of the structure's list, and are given only where an element's atoms differ by 0.05 e or more.", "A Bader charge is not an oxidation state: in a salt it's usually smaller, and in an alloy it also counts how the atoms share the space.", "Our own script averages the atoms' charges, and gives any maximum of the density on a bond between two like atoms of a non-metal or metalloid to those atoms.", "The values leave out spin–orbit coupling.", "The remaining notes are on the crystal's structure and ground state.", "In our tests on oxides, the gap in r²SCAN with a U missed measured ones by 0.5 eV on average, and was about as often too wide as too narrow.", "r²SCAN+U can choose the wrong magnetic order, or give one to a crystal that really has none."], "values": {"mean_charges_e": {"Fe": 1.94, "Au": 1.21, "In": 1.98, "O": -1.06}, "charges_of_unlike_sites_e": {"O1": -1.12, "O2": -1.1, "O3": -0.96}, "mean_basin_volumes_Å3": {"Fe": 8.1, "Au": 16.2, "In": 12.1, "O": 11.4}}, "structure": {"cell": {"a": 12.034, "b": 7.229, "c": 5.815, "beta": 106.51}, "sites": [["Fe", "4e", 0, 0.1124, 0.25], ["Au", "8f", 0.2466, 0.3712, 0.2557], ["In", "4e", 0, 0.6308, 0.25], ["O", "8f", 0.0743, 0.3303, 0.131], ["O", "8f", 0.0858, 0.0784, 0.6153], ["O", "8f", 0.185, 0.3769, 0.7635]], "relaxed_in": "r²SCAN+U (U = 2.5 eV on Fe)", "starting_structure": "a calculated one from the Alexandria database"}, "ground_state": {"method": "r²SCAN+U", "program": "our DFT code", "energy_above_hull_meV_per_atom": 70, "magnetic_order": "antiferromagnetic"}, "run_times": {"this_property": ["Our DFT code, r²SCAN+U single point with Bader charges (20 atoms, 150 k-points, spin-polarised): 56 s on 16 vCPUs (AMD EPYC)."]}}